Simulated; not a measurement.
{"property": "adsorption energy", "adsorbate": "SiH4", "adsorbate_name": "silane", "adsorbate_formula": "H4Si", "surface": "bare Pt(111)", "series": ["Adsorption of the hydrides of Si, P, S and Cl on bare Pt(111), changing the element", "Adsorption of the chlorosilanes on bare Pt(111), changing the number of Cl", "Adsorption of the methylsilanes on bare Pt(111), changing the number of methyl groups", "Adsorption of the dimethylaminosilanes on bare Pt(111), changing the number of amino groups", "Adsorption of the compounds SiX4 on bare Pt(111), changing the ligands", "Adsorption of the compounds MH4 on bare Pt(111), changing the central atom M", "Adsorption of SiH4 on the close-packed faces of bare metals, changing the metal"], "definition": "The energy of the slab with one adsorbate, less those of the relaxed clean slab and the free adsorbate, so that a negative one means binding. It has no zero-point, thermal or spin–orbit term.", "method": "Plane-wave PAW DFT, with a dipole correction and Gaussian smearing of 0.2 eV, extrapolated to none. r²SCAN+rVV10 relaxed the slabs at a cutoff of 570 eV with a Γ-centred 3×3 mesh. rev-vdW-DF2, vdW-DF2 and RPBE each relaxed the lowest structure and its references again, with no search of its own (so a looser form may be lower in it) and with the slab scaled to its own lattice, at 510 eV (570 for vdW-DF2). The free adsorbate is in a box, at Γ with 0.01 eV of smearing. The DFT code's cutoffs are the middle of a smooth edge, and its single points have its search for lower electronic states. The slab's runs have no spin.", "slab": "The slab was cut from the bulk crystal, with 4 atomic layers. The lowest 2 are held at the bulk's places. Its cell has 64 Pt, and one adsorbate on one side, which is 0.94 per nm².", "search": "The learned potential PET-MAD with D3 and another learned potential proposed poses from 208 starts and 48 further moves. DFT took a few steps in 8 trials, and went on to relax 4. The search was for the whole molecule, and didn't look for its reactions, whose products may lie much lower. Starts were put in contact, so a barrier may lie between the gas and a structure here.", "known_errors": "Against 21 measured energies of atoms, CH₃, CO and NO on late transition metals, most at a higher coverage than ours, r²SCAN+rVV10 failed our check. It missed them by 0.55 eV on average (23% of their mean), always binding too strongly, and changes between like cases by 0.14 eV (38%). The other methods' errors in the energies were 20% in rev-vdW-DF2, 8% in vdW-DF2 and 8% in RPBE. For CO and NO alone r²SCAN+rVV10's error was 51%, and it put CO on another site on 4 of 5 metals where it is measured on top. None of those adsorbates had Si. Against the RPA on its own structures, on Cu, Ru, Mo and TiN, r²SCAN+rVV10 bound molecules more strongly by 0.42 eV on average (44%, in 38 cases), and atoms and radicals by 0.45 eV (12%, in 17). rev-vdW-DF2 did so by 21% and 13%. In 70 random cases, two searches that were at least as thorough as this one differed by over 0.05 eV in five (by up to 1.2 eV, or about 50%), and in a sixth only one of them found a minimum with the molecule whole. So a lower structure is missed in a few per cent or more. In 25 cases, 1.3 to 2 times the area moved the energy by 0.02 eV on average (1%), and 0.19 at most. On ten metallic faces two more held layers moved CO's and O's energies by 0.06 eV on average (2%), and by 0.13 at most.", "notes": ["The energies here count from the unsheared slab, with the crystal's own stacking."], "outcome": "No start stayed whole when DFT relaxed it, even one that began with no bond to the surface, so there is no value for the whole adsorbate. The rest is for the lowest product of those starts or of the same at other sites, which needn't be the lowest that there is.", "energy_of_that_product_eV": {"r²SCAN+rVV10": -3.85, "rev-vdW-DF2": -3.33, "vdW-DF2": -1.84, "RPBE": -2.63}, "agreement": "The 4 functionals agree on the sign. They span 2.01 eV, or 52% of r²SCAN+rVV10's value.", "in_r²SCAN+rVV10": {"geometry": {"about": "A bond here is a distance within 0.4 Å of the sum of two covalent radii, or 0.3 Å with H.", "binding": "It is split into SiH (bonded to the surface's Pt) and 3 × H (bonded to the surface's Pt). Within the adsorbate 3 Si–H bonds opened.", "bonds_to_the_surface": {"adsorbate Si (which had bonds to 4 H) to surface Pt": {"ang": [2.27, 2.28, 2.28], "bond_index_ICOBI": [0.66, 0.64, 0.64]}, "adsorbate H (which had bonds to 1 Si) to surface Pt": {"ang": [1.84, 1.84, 1.84, 1.85, 1.85, 1.85, 1.86, 1.87, 1.87], "bond_index_ICOBI": [0.24, 0.24, 0.23, 0.23, 0.23, 0.23, 0.22, 0.22, 0.22]}}, "height_of_its_lowest_Si_over_the_outermost_Pt_ang": 1.65, "its_most_changed_bonds_free_and_adsorbed_ang": {"Si–H": [[1.481, 1.485]]}, "largest_move_in_the_slab_but_for_H_ang": {"Pt": 0.14}, "shortest_distance_to_its_periodic_images_ang": 5.4}, "rVV10's_term_within_the_whole_eV": -0.31, "bader_charges_e": {"net_on_the_adsorbate's_atoms": 1.46, "at_its_closest_bonds_before_and_after": {"adsorbate Si (which had bonds to 4 H)": [2.77, 2.26], "adsorbate H (which had bonds to 1 Si)": [-0.69, -0.06], "surface Pt": [-0.05, -0.52]}}, "dipole_of_the_free_adsorbate_debye": 0.0, "work_function_clean_and_covered_eV": [5.82, 5.31], "d_band_centre_of_the_clean_site_from_the_fermi_level_eV": {"Pt": -2.36}, "structure": {"about": "In Å, from the slab's nearest atom, with z along the outward normal.", "cell_ang": [[11.102, 0.0, 0.0], [-5.551, 9.615, 0.0], [0.0, 0.0, 24.0]], "adsorbate": ["Si -5.66 -1.66 1.64", "H -1.40 -0.80 0.88", "H -2.78 -3.30 0.94", "H -5.67 -1.67 3.12", "H -5.60 1.66 0.92"], "nearest_atoms_of_the_slab": ["Pt 0.00 0.00 0.00", "Pt -7.01 2.40 0.00", "Pt -4.19 -2.46 0.08", "Pt -2.81 -4.89 0.00", "Pt -2.79 0.03 -0.02", "Pt -5.59 0.01 0.09", "Pt -1.37 -2.46 0.05", "Pt -4.16 2.41 0.00", "Pt -7.06 -2.48 0.05", "Pt -5.56 4.78 -0.06", "Pt -1.42 2.40 -0.05", "Pt 1.35 -2.45 -0.04", "Pt -5.61 -4.89 -0.05", "Pt -8.41 -0.02 -0.06", "Pt -0.05 -1.64 -2.31", "Pt -1.43 0.77 -2.33", "Pt -2.82 -1.64 -2.29", "Pt -5.59 3.17 -2.32", "Pt -1.43 -4.02 -2.31", "Pt -4.20 -4.02 -2.30", "Pt -6.96 0.77 -2.30", "Pt -4.21 0.76 -2.29"]}}, "as_the_other_functionals_relaxed_it": {"rev-vdW-DF2": {"lattice_longer_by_percent": 0.7, "bond_from_its_Si_to_Pt_ang": 2.29}, "vdW-DF2": {"lattice_longer_by_percent": 4.9, "bond_from_its_Si_to_Pt_ang": 2.32}, "RPBE": {"lattice_longer_by_percent": 1.7, "bond_from_its_Si_to_Pt_ang": 2.29}}, "orbital_levels_from_the_vacuum_eV": {"about": "An empty level within 1.2 eV of the vacuum is left out.", "r²SCAN+rVV10": {"free_adsorbate": {"highest_filled": -8.83}}}, "runs_below": "They are those on the slab with its adsorbate, and any that ran out of memory. The references' had like inputs, and are left out with their warnings. The first steps were stopped after six on purpose, which the DFT code can call a failure.", "run_times": ["relaxations with a learned potential, and not DFT (69 atoms): 31 s on one shared H100.", "search for poses with the learned potential PET-MAD-S 1.6.0 and D3 (69 atoms): 789 s on 16 vCPUs (AMD EPYC).", "r²SCAN+rVV10 first steps from several poses in the DFT code, 2 runs (69 atoms): 912 to 1,793 s each on 8 vCPUs (AMD EPYC).", "r²SCAN+rVV10 relaxation, 2 runs (69 atoms): 337 to 1,369 s each on 8 vCPUs (AMD EPYC).", "r²SCAN+rVV10 single point, 2 runs (69 atoms): 409 to 880 s each on 8 vCPUs (AMD EPYC).", "rev-vdW-DF2 relaxation (69 atoms): 232 s on 8 vCPUs (AMD EPYC).", "rev-vdW-DF2 single point (69 atoms): 123 s on 8 vCPUs (AMD EPYC).", "vdW-DF2 relaxation (69 atoms): 288 s on 8 vCPUs (AMD EPYC).", "vdW-DF2 single point (69 atoms): 150 s on 8 vCPUs (AMD EPYC).", "RPBE relaxation (69 atoms): 254 s on 8 vCPUs (AMD EPYC).", "RPBE single point (69 atoms): 118 s on 8 vCPUs (AMD EPYC)."]}